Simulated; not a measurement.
{"property": "how strain changes a point defect's energies", "host": "fcc Ag", "formula": "Ag", "defect": "S on a site of Ag", "symbol": "S_Ag", "method": "Plane-wave PAW DFT, in a supercell of 108 sites with 6×6×6 k-points, Methfessel–Paxton smearing of 0.2 eV and the defect's own symmetry, at 0 K and without vibrations, dispersion or spin–orbit coupling. It started on that site and was rattled and relaxed, and no other site was searched. PBEsol relaxed the atoms to 0.005 eV/Å without strain, and to 0.01 at each strain of the series. r²SCAN and RPBE each moved the atoms again, without strain. Each method has its own lattice and elastic constants, and its cutoff's middle is 390 eV in PBEsol, 450 eV in r²SCAN and 390 eV in RPBE. Each relaxed cell was searched for lower electronic states of that symmetry. A strained one starts from the unstrained structure and magnetic order, so another form may come lower under strain. Dipoles come from the stress less the perfect supercell's, averaged over the defect's own symmetry.", "known_error": "On about 4×4×4 k-points the main method (PBEsol, or RPBE in Fe, Co and Ni) missed 63 measured volumes of solutes and vacancies in elemental metals by just over 25% of their mean size on average, with every clear sign right, which narrowly fails a mark that was set beforehand. It was worst in iron and for both vacancies that were checked, whose contractions came out about twice the measured ones. No compound was checked. The series' departures from straight lines depend on the k-mesh, and are unsure.", "definitions": "Strain and stress are positive in tension. The conventional cell's a lies along x and its b in the plane of x and y, and tensors are listed as xx, yy, zz, yz, xz and xy. The elastic dipole is minus the formation energy's slope in the strain, with the atoms' chemical potentials fixed. The relaxation volume is that energy's slope in the pressure, where 1 Å³ is 6.24 meV/GPa. It's the crystal's change of volume at a fixed number of sites. An atom's listed neighbours are only its nearest, and may leave out bonds that are over about a tenth longer. Under biaxial strain the crystal is a film on the named plane with a free face, and under uniaxial stress a bar along the named direction with free sides, both by linear elasticity.", "notes": ["In this host even 6×6×6 k-points leave a solute's relaxation volume somewhat uncertain. "], "host_crystal": {"space_group": "Fm-3m", "a_b_c_Å": {"PBEsol": [4.054, 4.054, 4.054], "r²SCAN": [4.105, 4.105, 4.105], "RPBE": [4.211, 4.211, 4.211]}, "volume_per_atom_Å3": {"PBEsol": 16.65, "r²SCAN": 17.29, "RPBE": 18.67}, "bulk_modulus_GPa": {"PBEsol": 119, "r²SCAN": 103, "RPBE": 74}, "elastic_constants_in_PBEsol_GPa": {"C11": 144, "C12": 106, "C44": 53}}, "structure_in_PBEsol": {"point_group_within_0.04_Å": "m-3m", "in_words": "One S has 12 Ag at 2.87 Å, and lies on a site of Ag, which in the perfect crystal has 12 neighbours at a mean 2.87 Å.", "nearest_atoms_Å": ["S 0.00 0.00 0.00", "Ag 0.00 -2.03 2.03", "Ag -2.03 2.03 0.00", "Ag -2.03 0.00 2.03", "Ag 0.00 2.03 2.03", "Ag 2.03 -2.03 0.00", "Ag -2.03 0.00 -2.03", "Ag 0.00 2.03 -2.03", "Ag 2.03 2.03 0.00", "Ag 2.03 0.00 -2.03", "Ag -2.03 -2.03 0.00", "Ag 2.03 0.00 2.03", "Ag 0.00 -2.03 -2.03"]}, "Bader_charges_and_volumes_in_PBEsol": "S -0.52 e and 17.8 Å³", "elastic_dipole_eV": {"PBEsol": [0.7, 0.7, 0.7, 0.0, 0.0, 0.0], "r²SCAN": [0.8, 0.8, 0.8, 0.0, 0.0, 0.0], "RPBE": [0.2, 0.2, 0.2, 0.0, 0.0, 0.0]}, "relaxation_volume_Å3": {"PBEsol": 1.0, "r²SCAN": 1.3, "RPBE": 0.5}, "slopes_of_the_formation_energy": {"meV_per_%_of_biaxial_strain": {"(1 1 1)": {"PBEsol": -8, "r²SCAN": -9, "RPBE": -3}}, "meV_per_%_of_strain_under_uniaxial_stress": {"[1 0 0]": {"PBEsol": -1, "r²SCAN": -1, "RPBE": 0}}}, "agreement_of_the_methods": "Each of the defect's volumes and slopes has 3 methods. Of the 2 that aren't close to zero, they agree on every sign, and their range is a median 65% of the largest size.", "series_in_PBEsol": {"hydrostatic_pressure": {"volume_change_%": [-1.5, 0.0, 1.5], "pressure_GPa": [1.87, 0.0, -1.7], "defect": {"change_in_formation_energy_meV": [11, 0, -11], "mean_distance_from_S_to_its_12_nearest_Ag_Å": [2.857, 2.871, 2.885]}}, "biaxial_strain_on_(1 1 1)": {"strain_%": [-2.0, -1.0, 0.0, 1.0, 2.0], "stress_GPa": [-4.72, -2.18, 0.0, 1.84, 3.35], "volume_change_per_unit_strain": 1.12, "defect": {"change_in_formation_energy_meV": [17, 12, 0, -2, -1], "mean_distance_from_S_to_its_12_nearest_Ag_Å": [2.848, 2.86, 2.871, 2.884, 2.896]}}, "uniaxial_stress_along_[1 0 0]": {"strain_%": [-1.0, 0.0, 1.0], "stress_GPa": [-0.51, 0.0, 0.56], "volume_change_per_unit_strain": 0.15, "defect": {"change_in_formation_energy_meV": [0, 0, -3], "mean_distance_from_S_to_its_12_nearest_Ag_Å": [2.87, 2.871, 2.873]}}}, "run_times": ["PBEsol relaxation, in the DFT code (108 atoms): 101 s on 16 vCPUs (AMD EPYC 9755).", "PBEsol relaxation and search for lower states of the perfect supercell, in the DFT code (108 atoms): 148 s on 16 vCPUs (AMD EPYC).", "PBEsol relaxation and search for lower states, in the DFT code (108 atoms): 310 s on 16 vCPUs (AMD EPYC 9755).", "PBEsol relaxations and searches for lower states under strain of the perfect supercell, in the DFT code, 2 runs (108 atoms): 435 to 941 s each on 16 vCPUs (AMD EPYC).", "PBEsol relaxations and searches for lower states under strain, in the DFT code, 2 runs (108 atoms): 981 to 1,194 s each on 16 vCPUs (Intel Xeon).", "PBEsol relaxations and searches for lower states under strain of the perfect supercell, in the DFT code, in which at least one calculation stopped for want of memory (108 atoms): 2,046 s on 16 vCPUs (AMD EPYC).", "PBEsol relaxations and searches for lower states under strain of the perfect supercell, in the DFT code (108 atoms): 1,536 s on 32 vCPUs (Intel Xeon).", "PBEsol relaxations and searches for lower states under strain, in the DFT code, in which at least one calculation stopped for want of memory (108 atoms): 439 s on 16 vCPUs (AMD EPYC).", "PBEsol relaxations and searches for lower states under strain, in the DFT code (108 atoms): 2,225 s on 32 vCPUs (Intel Xeon).", "r²SCAN relaxation and search for lower states of the perfect supercell, in the DFT code (108 atoms): 431 s on 16 vCPUs (AMD EPYC).", "r²SCAN relaxation and search for lower states, in the DFT code (108 atoms): 2,158 s on 16 vCPUs (Intel Xeon).", "RPBE relaxation and search for lower states of the perfect supercell, in the DFT code (108 atoms): 187 s on 16 vCPUs (AMD EPYC).", "RPBE relaxation and search for lower states, in the DFT code (108 atoms): 161 s on 16 vCPUs (AMD EPYC)."]}